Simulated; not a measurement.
{"series": "added O (2 for each (1×1) cell), on bare (100) faces of the class: group IV", "what_changes": "the material, and with it the slab's cell and thickness", "about": "These values are gathered from the members' own records, and the series may have further members that aren't given here. A pair of members is compared in the methods that have both. The methods disagree on it if two put it in opposite orders, each by more than any stated margin, and it's otherwise too close to tell if one is within that margin. Signs are counted likewise. A percentage is null where the mean size is within the margin. Agreement between methods doesn't show that they're right.", "quantities": [{"quantity": "the mean energy of 1/2 O₂(g) → O(surface), in eV", "methods_and_checks": ["r²SCAN+rVV10, on the lowest structures that a search on learned potentials and DFT's relaxations found. A mean or a change counts from the starting surface. RPBE, rev-vdW-DF2 and HSE06 are single points on the r²SCAN+rVV10 structures and lattice, and of those only rev-vdW-DF2 has dispersion. The cell keeps the untreated lattice, so a modified layer can be strained. Energies have no zero-point, thermal or spin–orbit terms, and none is a barrier. Against measurements, r²SCAN+rVV10 overbound atoms on metals by a mean 12% of their bonds (28% for halogens), where RPBE erred by 5%, and its shifts of levels were off by 38%. Both missed our marks. No binding energy was checked on a semiconductor."], "members": [{"member": "bare Ge(100), with buckled dimers (p(2×2)), at 12.5 per nm²", "note": "Back bonds broken in the cell: 18. Added atoms that lie beneath a neighbour: 10. Atoms other than H, N, O, S and halogens that lie over 1.2 Å from the starting places that they best match: 6 Ge (up to 4.9 Å; 2 lifted by over 1.5 Å, and at most 3.7). New bonds among the surface's own atoms: 2 Ge–Ge.", "r²SCAN+rVV10": -2.79, "RPBE": -2.32, "rev-vdW-DF2": -2.64, "HSE06": -2.63}, {"member": "bare Si₀.₅Ge₀.₅(100), with buckled dimers (p(2×2)), at 13.1 per nm²", "note": "Back bonds broken in the cell: 20. Added atoms that lie beneath a neighbour: 4. Atoms other than H, N, O, S and halogens that lie over 1.2 Å from the starting places that they best match: 4 Ge (up to 4.8 Å; 2 lifted by over 1.5 Å, and at most 3.4) and 4 Si (up to 3.8 Å; 2 lifted by over 1.5 Å, and at most 2.0). With so many moved, another matching of the atoms could give far fewer broken and new bonds. New bonds among the surface's own atoms: 1 Ge–Si and 4 Ge–Ge.", "r²SCAN+rVV10": -4.23, "RPBE": -3.62, "rev-vdW-DF2": -4.03, "HSE06": -4.04}], "agreement": {"margin": 0.03, "all methods": {"on_each_member's_sign": {"agree": 2, "disagree": 0}, "on_each_pair's_order": {"agree": 1, "disagree": 0}}, "RPBE against r²SCAN+rVV10": {"on_each_member's_sign": {"agree": 2, "disagree": 0}, "on_each_pair's_order": {"agree": 1, "disagree": 0}, "mean_difference": 0.54, "mean_absolute_difference_as_percent_of_the_mean_size": 15.4, "mean_absolute_difference_in_changes_between_members_as_percent_of_their_mean_size": 9.7}, "rev-vdW-DF2 against r²SCAN+rVV10": {"on_each_member's_sign": {"agree": 2, "disagree": 0}, "on_each_pair's_order": {"agree": 1, "disagree": 0}, "mean_difference": 0.175, "mean_absolute_difference_as_percent_of_the_mean_size": 5.0, "mean_absolute_difference_in_changes_between_members_as_percent_of_their_mean_size": 3.5}, "HSE06 against r²SCAN+rVV10": {"on_each_member's_sign": {"agree": 2, "disagree": 0}, "on_each_pair's_order": {"agree": 1, "disagree": 0}, "mean_difference": 0.175, "mean_absolute_difference_as_percent_of_the_mean_size": 5.0, "mean_absolute_difference_in_changes_between_members_as_percent_of_their_mean_size": 2.1}}}, {"quantity": "the rise of the vacuum level over the slab's inside, in eV", "methods_and_checks": ["r²SCAN+rVV10, on the lowest structures that a search on learned potentials and DFT's relaxations found. A mean or a change counts from the starting surface. RPBE, rev-vdW-DF2 and HSE06 are single points on the r²SCAN+rVV10 structures and lattice, and of those only rev-vdW-DF2 has dispersion. The cell keeps the untreated lattice, so a modified layer can be strained. Energies have no zero-point, thermal or spin–orbit terms, and none is a barrier. Against measurements, r²SCAN+rVV10 overbound atoms on metals by a mean 12% of their bonds (28% for halogens), where RPBE erred by 5%, and its shifts of levels were off by 38%. Both missed our marks. No binding energy was checked on a semiconductor. A rebuilt layer's shift of levels depends on the structure that its search ended in, which all the methods share. In 76 such layers a second search moved it by a mean 22% (0.24 eV) in r²SCAN+rVV10, and by up to 2 eV, with a change of sign. It moved 78 plain overlayers' shifts by a mean 4%, and seven of those by 0.05 to 0.5 eV."], "members": [{"member": "bare Ge(100), with buckled dimers (p(2×2)), at 12.5 per nm²", "r²SCAN+rVV10": 0.16, "RPBE": 0.16, "rev-vdW-DF2": 0.16, "HSE06": 0.23}, {"member": "bare Si₀.₅Ge₀.₅(100), with buckled dimers (p(2×2)), at 13.1 per nm²", "r²SCAN+rVV10": 0.15, "RPBE": 0.18, "rev-vdW-DF2": 0.21, "HSE06": 0.26}], "agreement": {"margin": 0.03, "all methods": {"on_each_member's_sign": {"agree": 2, "disagree": 0}, "on_each_pair's_order": {"agree": 0, "disagree": 0, "too_close_to_tell": 1}}, "RPBE against r²SCAN+rVV10": {"on_each_member's_sign": {"agree": 2, "disagree": 0}, "on_each_pair's_order": {"agree": 0, "disagree": 0, "too_close_to_tell": 1}, "mean_difference": 0.015, "mean_absolute_difference_as_percent_of_the_mean_size": 9.7, "mean_absolute_difference_in_changes_between_members_as_percent_of_their_mean_size": null}, "rev-vdW-DF2 against r²SCAN+rVV10": {"on_each_member's_sign": {"agree": 2, "disagree": 0}, "on_each_pair's_order": {"agree": 0, "disagree": 0, "too_close_to_tell": 1}, "mean_difference": 0.03, "mean_absolute_difference_as_percent_of_the_mean_size": 19.4, "mean_absolute_difference_in_changes_between_members_as_percent_of_their_mean_size": null}, "HSE06 against r²SCAN+rVV10": {"on_each_member's_sign": {"agree": 2, "disagree": 0}, "on_each_pair's_order": {"agree": 0, "disagree": 0, "too_close_to_tell": 1}, "mean_difference": 0.09, "mean_absolute_difference_as_percent_of_the_mean_size": 58.1, "mean_absolute_difference_in_changes_between_members_as_percent_of_their_mean_size": null}}}]}